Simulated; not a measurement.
{"material": "amorphous ZrO₂", "defect": "electrons trapped by the film itself, singly and as a closed-shell pair", "method": "These results are calculated by density functional theory, in the hybrid HSE06 unless a key names another functional. The film is modelled by 6 periodic cells, with no surface, which were chosen from 12 for a low energy and a wide gap. First the learned potential PET-MAD-S 1.6 quenched them from the melt at about 70 K/ps, with springs to keep hot anions from pairing. r²SCAN then aged each by keeping whichever of over 100 local disturbances lowered it, and r²SCAN+rVV10 relaxed it to zero stress. Plain r²SCAN then relaxed its atoms once more. Each site is one cell, with the deepest trap that was found in it at each charge. A pair can lie elsewhere than a single carrier, or switch several bonds, so U needn't be one trap's. Our plane-wave PAW DFT code relaxed each charge at fixed volume and spin, first in r²SCAN (500 eV) from distorted starts and from the neighbouring charges' structures, and then in HSE06 (450 eV) from the best of those, at Γ. Spin–orbit coupling and zero-point motion are left out. Charged cells have Kumagai and Oba's correction, and vertical levels that of Gake et al., both in our own code, with the film's dielectric constants from perturbation theory in r²SCAN, at Γ in one to three of its cells.", "known_error": "In our tests, mostly on vacancies, H and main-group guests in oxides and nitrides, a site's thermodynamic level in HSE06 moved by 0.05 eV in VASP at the same structures (root mean square), by 0.2 in a cell four times as large, and by 0.2 with 60% more starts, which moved a mean of six sites by 0.1. Most hardly moved, and a few by 1 eV or more. Those starts moved HSE06's vertical levels by 0.4 eV, and formation energies in both HSE06 and r²SCAN by 0.2, apart from two sites in Si₃N₄. Where we compared them, HSE06's gaps of such cells lay from about 1.5 eV under measured ones (SiO₂ and AlN) to about 1 over (Nb₂O₅), so whether a level near an edge is in a real film's gap isn't settled.", "check_against_measurements": "In HSE06, eleven vertical levels in amorphous oxides were 0.9 eV from measured absorption, photoemission and detrapping energies (root mean square), which misses our bar of 0.6, though an absorption also has the attraction that these leave out. The error in a change was 1.2 eV, against 2.1 for predicting none. HSE06's thermodynamic levels in two silicate glasses failed against redox potentials in melts: under 80% of pairs were in order, and changes were worse than predicting none. A melt compensates each charge and these cells don't, and the errors follow the defect's charge, by about 1 eV for each unit.", "definitions": "A level is the Fermi level at which two relaxed charges are equal in energy, whatever barrier lies between them. A vertical level keeps the atoms of its first charge, and has no attraction between electron and hole. Each method's edges are its own highest filled and lowest empty levels of the same cell with nothing added. They can be tail states, and they and the film's own traps can lie on the miscoordinated atoms that a fast quench leaves. U is the level at which a charge gains an electron less that at which it loses one. A carrier counts as spread if under about half of it lies in a sphere of 15 atoms' volume. So small a cell can't hold a shallow, hydrogen-like state. A state with no unpaired electron is spin-restricted. Each method has its own state of each charge, which is the lowest that it found, except that one with a spread carrier has to be 0.7 eV lower to count. Charges that weren't tried can be lower, as the film itself can trap further carriers. A bond is any contact within 0.45 Å of the covalent radii's sum that no third atom bridges at over 80°. An atom's spin or share is that in its Voronoi cell.", "charges_tried": ["0", "−1", "−2"], "site": "1 of 6", "the_host_cells_atoms_by_number_of_bonds_in_r2scan": {"O": {"2": 1, "3": 48, "4": 23}, "Zr": {"5": 1, "6": 12, "7": 23}}, "structure_before_relaxing_made_from_the_r2scan_host": {"lattice_angstrom": [[10.781, -0.243, 0.271], [-0.239, 11.402, 0.036], [0.272, 0.034, 10.858]], "positions_angstrom": {"O1": [11.08, 0.84, 10.55], "O2": [0.97, 1.37, 7.25], "O3": [10.12, 6.13, 8.56], "O4": [5.57, 4.63, 1.1], "O5": [1.54, 9.35, 1.35], "O6": [9.0, 8.12, 9.72], "O7": [5.75, 11.24, 7.45], "O8": [2.54, 5.81, 5.42], "O9": [9.94, 6.13, 0.72], "O10": [10.01, 3.56, 1.99], "O11": [0.52, 10.02, 9.43], "O12": [8.1, 4.27, 5.64], "O13": [11.04, 8.69, 3.85], "O14": [5.45, 4.95, 3.89], "O15": [10.36, 9.97, 7.36], "O16": [4.99, 7.62, 0.93], "O17": [-0.52, 7.84, 6.15], "O18": [5.62, 1.86, 1.36], "O19": [8.41, 4.07, 10.84], "O20": [6.07, 11.73, 3.92], "O21": [2.15, 5.17, 8.2], "O22": [10.06, 2.67, 4.63], "O23": [7.68, 6.67, 6.72], "O24": [0.89, 3.88, 10.21], "O25": [4.41, 1.62, 6.08], "O26": [2.54, 5.73, 0.32], "O27": [3.29, 10.88, 4.7], "O28": [9.12, -0.2, 4.6], "O29": [1.23, 0.35, 2.14], "O30": [2.76, -0.11, 10.47], "O31": [3.28, 3.02, 0.6], "O32": [5.83, 7.79, 3.59], "O33": [5.27, 1.02, 9.83], "O34": [-0.43, 5.56, 4.37], "O35": [0.93, 6.89, 2.11], "O36": [8.14, 5.87, 2.97], "O37": [4.39, 6.22, 8.71], "O38": [1.71, 8.08, 8.19], "O39": [9.53, 9.22, 1.45], "O40": [6.79, 6.54, 9.44], "O41": [3.18, 8.34, 5.77], "O42": [7.19, 1.91, 5.92], "O43": [7.02, 2.24, 8.62], "O44": [8.09, 4.61, 8.17], "O45": [1.83, 4.36, 2.76], "O46": [7.95, 9.43, 6.35], "O47": [5.34, 3.95, 9.29], "O48": [3.11, 2.7, 8.68], "O49": [8.62, 0.52, 7.54], "O50": [9.14, 12.41, 2.06], "O51": [3.34, 8.42, 10.37], "O52": [5.46, 3.86, 6.73], "O53": [7.6, 7.27, 0.99], "O54": [1.35, 13.51, 4.16], "O55": [4.26, 8.84, 8.1], "O56": [7.71, 1.47, 0.09], "O57": [8.6, 8.17, 4.15], "O58": [2.2, 3.26, 6.22], "O59": [4.01, -0.4, 2.04], "O60": [6.9, -1.09, 1.78], "O61": [2.76, 11.06, 7.49], "O62": [4.19, 2.66, 3.62], "O63": [8.66, 10.75, 9.94], "O64": [9.89, 2.33, 8.91], "O65": [3.8, 6.16, 2.57], "O66": [6.35, 9.64, 9.93], "O67": [5.17, 6.74, 6.21], "O68": [7.3, 2.79, 3.3], "O69": [0.91, -0.24, 4.74], "O70": [3.38, 8.62, 3.16], "O71": [10.54, 3.9, 6.92], "O72": [5.75, 9.67, 5.21], "Zr73": [6.19, 6.28, 2.16], "Zr74": [4.95, 2.17, 7.93], "Zr75": [7.76, 9.18, 0.33], "Zr76": [7.16, 0.15, 9.12], "Zr77": [3.02, 6.83, 7.28], "Zr78": [8.75, 6.02, 10.06], "Zr79": [9.77, 7.43, 2.54], "Zr80": [0.27, 10.77, 0.55], "Zr81": [10.62, 0.96, 3.77], "Zr82": [2.57, 9.82, 9.11], "Zr83": [2.13, -1.22, 3.24], "Zr84": [5.73, 3.05, 4.8], "Zr85": [5.13, 9.99, 3.16], "Zr86": [10.4, 0.12, 8.64], "Zr87": [6.22, 5.5, 7.68], "Zr88": [3.86, 4.08, 2.33], "Zr89": [1.07, 3.33, 8.03], "Zr90": [9.64, 2.4, 0.26], "Zr91": [5.27, 7.92, 9.79], "Zr92": [7.38, -0.11, 5.74], "Zr93": [3.96, 6.89, 4.46], "Zr94": [7.01, 7.96, 5.35], "Zr95": [8.51, 2.8, 7.26], "Zr96": [2.76, 7.63, 1.37], "Zr97": [10.51, 8.19, 8.39], "Zr98": [3.4, 4.5, 9.7], "Zr99": [1.14, 4.1, 4.72], "Zr100": [0.68, 5.1, 1.08], "Zr101": [4.07, 1.07, 11.47], "Zr102": [4.12, 10.05, 6.43], "Zr103": [8.82, 4.11, 3.72], "Zr104": [6.63, 3.13, 10.69], "Zr105": [2.4, 1.22, 5.74], "Zr106": [7.3, 1.0, 2.21], "Zr107": [9.49, 5.68, 6.56], "Zr108": [9.9, 9.42, 5.4]}}, "gap_in_hse06_ev": 5.28, "gap_in_r2scan_ev": 4.11, "levels": [{"charges": "0/−1", "above_valence_edge_in_hse06_ev": 4.69, "below_conduction_edge_in_hse06_ev": 0.59, "above_valence_edge_in_r2scan_ev": 3.9}, {"charges": "−1/−2", "above_valence_edge_in_hse06_ev": 4.75, "below_conduction_edge_in_hse06_ev": 0.53, "above_valence_edge_in_r2scan_ev": 4.02}, {"charges": "0/−2", "above_valence_edge_in_hse06_ev": 4.72, "below_conduction_edge_in_hse06_ev": 0.56, "above_valence_edge_in_r2scan_ev": 3.96}], "vertical_levels": [{"from_charge": "−1", "to_charge": "0", "above_valence_edge_in_hse06_ev": 3.45, "below_conduction_edge_in_hse06_ev": 1.83}, {"from_charge": "−1", "to_charge": "−2", "above_valence_edge_in_hse06_ev": 5.51, "below_conduction_edge_in_hse06_ev": -0.23, "notes_on_hse06": ["Here it lies within the conduction band."]}, {"from_charge": "−2", "to_charge": "−1", "above_valence_edge_in_hse06_ev": 3.86, "below_conduction_edge_in_hse06_ev": 1.42}], "u_by_charge_in_hse06_ev": {"−1": 0.06}, "states_in_hse06": [{"charge": "0", "unpaired_electrons": 0, "lowest_of_the_charges_tried_at_fermi_levels": "below 4.69 eV", "unpaired_electrons_tried_in_either_method": [0], "starts": {"HSE06": 2, "r²SCAN": 2}, "largest_force_ev_per_angstrom": 0.02}, {"charge": "−1", "unpaired_electrons": 1, "carriers": "bound", "lowest_of_the_charges_tried_at_fermi_levels": "above 4.69 eV and below 4.75 eV", "correction_included_in_hse06_ev": 0.06, "atoms_with_most_spin": [{"atom": "Zr79", "spin": 0.27, "bonds": "O at 2.06, O at 2.15, O at 2.21, O at 2.22, O at 2.23, O at 2.28 Å"}, {"atom": "Zr100", "spin": 0.22, "bonds": "O at 2.04, O at 2.06, O at 2.07, O at 2.13, O at 2.19, O at 2.20 Å"}, {"atom": "Zr103", "spin": 0.15, "bonds": "O at 2.02, O at 2.11, O at 2.11, O at 2.12, O at 2.12, O at 2.13 Å"}], "other_minima": [{"uncorrected_energy_over_this_in_hse06_ev": 0.15, "unpaired_electrons": 1}], "unpaired_electrons_tried_in_either_method": [1], "starts": {"HSE06": 7, "r²SCAN": 9}, "largest_force_ev_per_angstrom": 0.032, "relaxed_positions_of_atoms_that_moved_over_0.15_angstrom": {"O14": [5.84, 5.41, 4.14], "O22": [10.18, 2.74, 4.51], "O25": [4.26, 1.27, 6.37], "O26": [2.61, 5.61, 0.43], "O32": [5.85, 7.96, 3.51], "O53": [7.49, 7.27, 0.87], "O61": [2.5, 10.82, 7.41], "O62": [4.4, 3.11, 3.76], "O68": [7.42, 2.91, 3.21], "Zr79": [9.9, 7.32, 2.64], "Zr84": [6.08, 3.49, 4.75], "Zr88": [3.73, 4.07, 2.21], "Zr103": [9.03, 4.24, 3.57]}}, {"charge": "−2", "unpaired_electrons": 0, "carriers": "bound", "lowest_of_the_charges_tried_at_fermi_levels": "above 4.75 eV", "correction_included_in_hse06_ev": 0.26, "trapped_pairs": [{"what": "a pair of electrons", "mainly_on": [{"atom": "Zr79", "share": 0.26, "bonds": "O at 2.04, O at 2.19, O at 2.21, O at 2.28, O at 2.29, O at 2.45, O at 2.69 Å"}, {"atom": "Zr100", "share": 0.2, "bonds": "O at 2.06, O at 2.07, O at 2.07, O at 2.18, O at 2.22, O at 2.25 Å"}, {"atom": "Zr103", "share": 0.18, "bonds": "O at 2.03, O at 2.09, O at 2.12, O at 2.14, O at 2.18, O at 2.21 Å"}]}], "unpaired_electrons_tried_in_either_method": [0], "starts": {"HSE06": 2, "r²SCAN": 14}, "largest_force_ev_per_angstrom": 0.016, "relaxed_positions_of_atoms_that_moved_over_0.15_angstrom": {"O7": [5.85, 11.13, 7.45], "O10": [10.05, 3.41, 1.85], "O12": [8.15, 4.26, 5.5], "O13": [11.14, 8.65, 3.96], "O14": [5.81, 5.45, 4.17], "O22": [10.2, 2.75, 4.52], "O25": [4.25, 1.23, 6.39], "O26": [2.63, 5.6, 0.44], "O32": [5.86, 7.97, 3.51], "O34": [-0.35, 5.67, 4.46], "O35": [1.1, 6.88, 2.11], "O53": [7.47, 7.27, 0.86], "O61": [2.48, 10.79, 7.41], "O62": [4.45, 3.12, 3.75], "O68": [7.43, 2.92, 3.17], "Zr79": [9.94, 7.16, 2.73], "Zr84": [6.14, 3.52, 4.73], "Zr88": [3.74, 4.07, 2.21], "Zr103": [9.11, 4.26, 3.51]}}]}